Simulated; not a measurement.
{"formula": "Pb2FePuO8", "space_group": "Cmmm", "property": "magnetic ordering temperature, exchange couplings and magnons", "method": {"name": "r²SCAN+U (U = 2.5 eV on Fe and 1 eV on Pu) fit to collinear orders' energies, with a classical Monte Carlo", "program": "The DFT code and UppASD 6.0.2", "known_error": "On oxides and fluorides with a U it was mostly too low, and came within a quarter of the measured ordering temperature for 7 of 9 in our first test but only 1 of 11 in a second, where it gave 0.1 to 2 times the measured one, and it was far too high for a ferromagnetic iodide."}, "notes": ["These values belong to the calculated collinear order, which may well not be the real one, and another order would have others.", "The couplings are from the energies of collinear orders, with the relaxed crystal held. 20 runs were made, in cells of up to 24 atoms. The k-meshes have 30 to 72 points.", "The Curie–Weiss temperature is much rougher than an ordering temperature, and can have the wrong sign where couplings compete.", "With a U the couplings and magnons may still be too strong. Classical spins order too low, which can hide that in the temperature.", "The remaining notes are on the crystal's structure and ground state.", "In our tests on oxides, the gap in r²SCAN with a U missed measured ones by 0.5 eV on average, and was about as often too wide as too narrow.", "r²SCAN+U can choose the wrong magnetic order, or give one to a crystal that really has none."], "caution": "Some of these results are doubtful; see the notes after them.", "structure": {"cell": {"a": 6.994, "b": 6.973, "c": 6.577}, "sites": [["Pb", "4k", 0, 0, 0.2397], ["Fe", "2b", 0.5, 0, 0], ["Pu", "2c", 0.5, 0, 0.5], ["O", "4g", 0.2088, 0, 0], ["O", "4h", 0.1924, 0, 0.5], ["O", "8n", 0, 0.3141, 0.243]], "relaxed_in": "r²SCAN+U (U = 2.5 eV on Fe and 1 eV on Pu)", "starting_structure": "a calculated one from the Alexandria database"}, "values": {"neel_temperature_K": null}, "ground_state": {"method": "r²SCAN+U", "program": "dft", "energy_above_hull_meV_per_atom": 86, "magnetic_order": "antiferromagnetic"}, "notes_on_the_results": {"notes": ["Because of the f moments of Pu, none of the figures below is given as a value.", "They are fitted to E = −Σ J e·e over pairs of unit vectors, so a positive J favours parallel spins. There are 8 couplings, out to 7.0 Å, which take in those of longer bonds. Of the couplings, 2 are too small to tell from none, and taken as none. The fit misses the energies by 0.25 meV per spin, where those energies span 20 meV per spin. With only 7 of the couplings it misses by 0.43, so the others may be standing in for something else, and the results are rough. The spins are Fe 5.0 and Pu 3.0 μB, by the orders' net moments. Spin–orbit coupling is left out, and the functional describes the f moments of Pu badly, so what follows may be far from the truth.", "The chief couplings in meV, each with the first atom's number of such neighbours and how their spins lie: Fe–Pu −5.00 (2 at 3.29 Å, opposed); Fe–Fe −1.41 (4 at 4.94 Å, half opposed), −7.42 (2 at 6.97 Å, opposed); Pu–Pu −0.35 (4 at 4.94 Å, half opposed), −0.56 (2 at 6.58 Å, parallel), −0.84 (2 at 6.97 Å, opposed).", "All of one atom's couplings add up to: Fe +24.8, Pu +10.6 meV. In such a sum each counts as positive where it favours this order. In the model, parallel spins lie 20 meV per spin above this order, with the structure held.", "Cooled in UppASD, the model ends in a spiral or canted state, 0.08 meV per spin below this order. That gain is 0.9% of the cooled state's energy. In that state the Fe–Fe pairs at 4.94 Å that are parallel in this order have a mean cosine of +0.16, and the Fe–Fe pairs at 4.94 Å that are opposed in this order have a mean cosine of −0.30. The gain is under twice what the fit misses its own energies by, so it doesn't show which state is really lower.", "In a classical Monte Carlo (UppASD) the cooled state orders at 32 K, against 77 K in mean field. That state isn't the collinear order that was calculated. In one direction the order has next to no stiffness, so the Monte Carlo's figure depends much on the shape of the sample that was simulated, and isn't given as a value. The Curie–Weiss temperature is −97 K for these classical spins.", "With the same couplings, quantum spins that all had one S would have mean-field and Curie–Weiss temperatures (S + 1)/S times as large as these classical ones. But the model's moments differ in size, and if the real spins do too, no such factor holds.", "The remaining notes are on the crystal's structure and ground state.", "The ground state's moments on plutonium are the spins alone, without the orbital moments that spin–orbit coupling brings. The real moments on plutonium, and their order, may be quite different, or they may vanish."]}, "run_times": {"this_property": ["r²SCAN+U single point, 2 runs (24 atoms, 30 k-points, spin-polarised): 96 s to 3.2 min each on 16 vCPUs (Intel Xeon).", "r²SCAN+U single point, 18 runs (spin-polarised): from 78 s (12 atoms, 72 k-points) to 9.7 min (24 atoms, 36 k-points) on 4 vCPUs (Intel Xeon), summing to 74 min.", "UppASD, classical Heisenberg Monte Carlo temperature scan with the model's ground state and spin waves (4 spins and 18 couplings per cell, supercells of some thousands of spins): 69 s on 16 vCPUs (AMD EPYC).", "Together these used 6.5 vCPU-hours."]}}